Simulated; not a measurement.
{"formula": "TiFeSi", "space_group": "P-62m", "property": "plasma frequency and Fermi velocity", "method": {"name": "r²SCAN", "program": "The DFT code and BoltzTraP2 26.3.1", "known_error": "In our tests on 28 metals, its plasma frequencies missed the measured ones by 13% in the median and were mostly too high, most of all in the magnets Fe and FeSn, at 1.7 and 2.6 times the measured."}, "notes": ["BoltzTraP2 interpolated the bands from 165 irreducible k-points. The sums over the Fermi surface are at 300 K, without spin–orbit coupling, averaged over magnetic domains. The plasma frequency is Drude's, unscreened. All electrons are taken to have one mean free path λ, which isn't calculated. Correlations that make electrons heavier are left out.", "These are the figures of the magnetic order that is given, and can change much with that order.", "The remaining notes are on the crystal's structure and ground state.", "r²SCAN can give a metal moments that are too large, or that the real one lacks, and can choose the wrong order."], "caution": "The crystal's structure or ground state is in some doubt; see the notes after the results.", "structure": {"cell": {"a": 6.411, "c": 3.334}, "sites": [["Ti", "3f", 0.408, 0, 0], ["Fe", "3g", 0.7458, 0, 0.5], ["Si", "1a", 0, 0, 0], ["Si", "2d", "1/3", "2/3", 0.5]], "relaxed_in": "r²SCAN", "starting_structure": "a calculated one from the Alexandria database"}, "values": {"plasma_frequency_eV": 2.32, "rms_fermi_velocity_1e5_m_per_s": 2.49, "resistivity_times_mean_free_path_1e-16_ohm_m2": 24.0, "lowest_plasma_frequency_eV": 1.76, "highest_plasma_frequency_eV": 3.15, "resistivity_times_mean_free_path_along_best_axis_1e-16_ohm_m2": 13.7, "resistivity_times_mean_free_path_along_worst_axis_1e-16_ohm_m2": 38.5}, "ground_state": {"method": "r²SCAN", "program": "dft", "energy_above_hull_meV_per_atom": 0, "magnetic_order": "antiferromagnetic"}, "notes_on_the_results": {"notes": ["The plasma frequency is 1.76 eV in the ab plane and 3.15 along c, with a root mean square of 2.32. On their own k-mesh, these sums have 0.44 states per eV and atom at the Fermi level.", "The resistivity times λ is 38.5 × 10⁻¹⁶ Ω m² in the ab plane and 13.7 along c, with a harmonic mean of 24.0.", "The remaining notes are on the crystal's structure and ground state.", "A non-collinear magnetic order, of which none was calculated, is likely to be lower.", "In its magnetic order, a distortion strains the crystal by up to 0.6% and shifts atoms by up to 0.02 Å, which is averaged out in the structure that is given."]}, "run_times": {"this_property": ["r²SCAN single point with band energies, 3 runs (18 atoms, 480 k-points, spin-polarised): from 69 s (bands at 66 k-points) to 2.0 min (bands at 320 k-points) on 16 vCPUs (AMD EPYC), summing to 4.4 min.", "BoltzTraP2, band interpolation and Boltzmann transport, 2 runs (18 atoms, 20 bands): 4 s (66 irreducible k-points) and 4 s (165 irreducible k-points) on 4 vCPUs (AMD EPYC).", "Together these used 70 vCPU-minutes."]}}